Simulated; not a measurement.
{"formula": "C15H11Cl2N3O2S", "space_group": "P-1", "property": "electric field gradients and quadrupole couplings", "method": {"name": "r²SCAN+rVV10", "program": "dft", "known_error": "In our tests on 74 crystals, 83 quadrupole couplings of various elements lay typically 10% from the measured ones, and within 25% four times in five, though small ones can be far off."}, "notes": ["The gradients are for atoms at rest. Vzz is the tensor's principal value of largest size. A coupling is the size of eQVzz/h, for the isotope's tabulated quadrupole moment Q (Stone, IAEA, INDC(NDS)-0833, 2021). A site's number counts its element's sites in the structure's order.", "Our tests had no ²H, and no ¹⁴N in a molecule. Where water or a CH₃, NH₃ or NH₄ group turns, a measured coupling is an average, and can be far smaller.", "The remaining notes are on the crystal's structure and ground state.", "In a crystal of molecules, the gap in r²SCAN+rVV10 was typically 35 to 45% narrower than by G₀W₀ in our tests."], "caution": "Some of these results are doubtful; see the notes after them.", "structure": {"cell": {"a": 7.451, "b": 10.027, "c": 11.795, "alpha": 111.1, "beta": 104.8, "gamma": 95.5}, "sites": [["C", "2i", 0.0084, 0.2749, 0.3057], ["C", "2i", 0.0206, 0.829, 0.9204], ["C", "2i", 0.084, 0.6593, 0.3177], ["C", "2i", 0.0958, 0.8112, 0.8209], ["C", "2i", 0.1667, 0.2366, 0.1076], ["C", "2i", 0.1925, 0.505, 0.865], ["C", "2i", 0.1961, 0.3389, 0.3329], ["C", "2i", 0.27, 0.7518, 0.3417], ["C", "2i", 0.2787, 0.8694, 0.3053], ["C", "2i", 0.2767, 0.3193, 0.2347], ["C", "2i", 0.3822, 0.0833, 0.6233], ["C", "2i", 0.3879, 0.1968, 0.5819], ["C", "2i", 0.4388, 0.7221, 0.4022], ["C", "2i", 0.4508, 0.9525, 0.3225], ["C", "2i", 0.479, 0.3868, 0.2709], ["H", "2i", 0.0552, 0.71, 0.6187], ["H", "2i", 0.0599, 0.5814, 0.1259], ["H", "2i", 0.1067, 0.8954, 0.018], ["H", "2i", 0.214, 0.4634, 0.6865], ["H", "2i", 0.2275, 0.2188, 0.0303], ["H", "2i", 0.281, 0.4064, 0.4309], ["H", "2i", 0.2473, 0.019, 0.6104], ["H", "2i", 0.2569, 0.2205, 0.5353], ["H", "2i", 0.4325, 0.637, 0.4383], ["H", "2i", 0.4535, 0.0454, 0.2962], ["H", "2i", 0.4415, 0.4311, 0.1059], ["O", "2i", 0.0228, 0.6553, 0.4036], ["O", "2i", 0.4053, 0.5842, 0.624], ["N", "2i", 0.0102, 0.4215, 0.8103], ["N", "2i", 0.2841, 0.5083, 0.783], ["N", "2i", 0.4663, 0.5837, 0.8212], ["S", "2i", 0.2865, 0.5933, 0.0246], ["Cl", "2i", 0.0698, 0.9211, 0.2474], ["Cl", "2i", 0.3243, 0.9055, 0.8573]], "relaxed_in": "r²SCAN+rVV10", "starting_structure": "a measured one from the Crystallography Open Database"}, "values": {"sites": {"C1": {"Vzz_1e21_V_per_m2": 2.85, "asymmetry": 0.31}, "C2": {"Vzz_1e21_V_per_m2": 2.67, "asymmetry": 0.23}, "C3": {"Vzz_1e21_V_per_m2": 3.39, "asymmetry": 0.71}, "C4": {"Vzz_1e21_V_per_m2": -3.75, "asymmetry": 0.52}, "C5": {"Vzz_1e21_V_per_m2": 2.98, "asymmetry": 0.08}, "C6": {"Vzz_1e21_V_per_m2": -1.97, "asymmetry": 0.97}, "C7": {"Vzz_1e21_V_per_m2": 3.39, "asymmetry": 0.18}, "C8": {"Vzz_1e21_V_per_m2": 1.44, "asymmetry": 0.92}, "C9": {"Vzz_1e21_V_per_m2": -3.38, "asymmetry": 0.77}, "C10": {"Vzz_1e21_V_per_m2": 1.99, "asymmetry": 0.71}, "C11": {"Vzz_1e21_V_per_m2": 3.22, "asymmetry": 0.09}, "C12": {"Vzz_1e21_V_per_m2": 2.95, "asymmetry": 0.03}, "C13": {"Vzz_1e21_V_per_m2": 3.12, "asymmetry": 0.29}, "C14": {"Vzz_1e21_V_per_m2": 2.62, "asymmetry": 0.29}, "C15": {"Vzz_1e21_V_per_m2": 3.08, "asymmetry": 0.81}, "H1": {"Vzz_1e21_V_per_m2": 2.76, "asymmetry": 0.06, "isotope": "2H", "quadrupole_coupling_size_MHz": 0.191, "highest_NQR_line_MHz": 0.146}, "H2": {"Vzz_1e21_V_per_m2": 2.87, "asymmetry": 0.22, "isotope": "2H", "quadrupole_coupling_size_MHz": 0.199, "highest_NQR_line_MHz": 0.16}, "H3": {"Vzz_1e21_V_per_m2": 2.88, "asymmetry": 0.07, "isotope": "2H", "quadrupole_coupling_size_MHz": 0.199, "highest_NQR_line_MHz": 0.153}, "H4": {"Vzz_1e21_V_per_m2": 2.91, "asymmetry": 0.19, "isotope": "2H", "quadrupole_coupling_size_MHz": 0.201, "highest_NQR_line_MHz": 0.16}, "H5": {"Vzz_1e21_V_per_m2": 2.84, "asymmetry": 0.07, "isotope": "2H", "quadrupole_coupling_size_MHz": 0.196, "highest_NQR_line_MHz": 0.15}, "H6": {"Vzz_1e21_V_per_m2": 2.74, "asymmetry": 0.05, "isotope": "2H", "quadrupole_coupling_size_MHz": 0.189, "highest_NQR_line_MHz": 0.144}, "H7": {"Vzz_1e21_V_per_m2": 2.86, "asymmetry": 0.06, "isotope": "2H", "quadrupole_coupling_size_MHz": 0.198, "highest_NQR_line_MHz": 0.151}, "H8": {"Vzz_1e21_V_per_m2": 2.85, "asymmetry": 0.06, "isotope": "2H", "quadrupole_coupling_size_MHz": 0.197, "highest_NQR_line_MHz": 0.151}, "H9": {"Vzz_1e21_V_per_m2": 2.78, "asymmetry": 0.07, "isotope": "2H", "quadrupole_coupling_size_MHz": 0.192, "highest_NQR_line_MHz": 0.147}, "H10": {"Vzz_1e21_V_per_m2": 2.87, "asymmetry": 0.06, "isotope": "2H", "quadrupole_coupling_size_MHz": 0.198, "highest_NQR_line_MHz": 0.152}, "H11": {"Vzz_1e21_V_per_m2": 3.17, "asymmetry": 0.22, "isotope": "2H", "quadrupole_coupling_size_MHz": 0.219, "highest_NQR_line_MHz": 0.177}, "O1": {"Vzz_1e21_V_per_m2": -15.5, "asymmetry": 0.06, "isotope": "17O", "quadrupole_coupling_size_MHz": 9.62, "highest_NQR_line_MHz": 2.88}, "O2": {"Vzz_1e21_V_per_m2": -14.6, "asymmetry": 0.25, "isotope": "17O", "quadrupole_coupling_size_MHz": 9.02, "highest_NQR_line_MHz": 2.67}, "N1": {"Vzz_1e21_V_per_m2": -6.6, "asymmetry": 0.55, "isotope": "14N", "quadrupole_coupling_size_MHz": 3.26, "highest_NQR_line_MHz": 2.89}, "N2": {"Vzz_1e21_V_per_m2": -8.47, "asymmetry": 0.93, "isotope": "14N", "quadrupole_coupling_size_MHz": 4.19, "highest_NQR_line_MHz": 4.11}, "N3": {"Vzz_1e21_V_per_m2": -10.6, "asymmetry": 0.8, "isotope": "14N", "quadrupole_coupling_size_MHz": 5.22, "highest_NQR_line_MHz": 4.95}, "S": {"Vzz_1e21_V_per_m2": 21.0, "asymmetry": 0.68, "isotope": "33S", "quadrupole_coupling_size_MHz": 35.2, "highest_NQR_line_MHz": 18.9}, "Cl1": {"Vzz_1e21_V_per_m2": 35.0, "asymmetry": 0.13, "Vzz_axis": "towards a neighbouring C", "isotope": "35Cl", "quadrupole_coupling_size_MHz": 69.1, "highest_NQR_line_MHz": 34.6}, "Cl2": {"Vzz_1e21_V_per_m2": 34.5, "asymmetry": 0.16, "Vzz_axis": "towards a neighbouring C", "isotope": "35Cl", "quadrupole_coupling_size_MHz": 68.2, "highest_NQR_line_MHz": 34.3}}}, "ground_state": {"method": "r²SCAN+rVV10", "program": "dft", "energy_above_hull_meV_per_atom": 304, "magnetic_order": "none"}, "notes_on_the_results": {"notes": ["By Löwdin's projections, Cl1's p orbital along the axis of Vzz holds 1.28 electrons, and the two across it 1.94 each on average; Cl2's p orbital along the axis of Vzz holds 1.28 electrons, and the two across it 1.93 each on average. These counts move charge from anions to cations, so they compare only between sites with like neighbours, and to about 0.03 electron. In our tests such counts followed large changes of a gradient, but not always those of about 10%.", "Where the asymmetry is near 1, Vzz's sign and axis say little.", "The remaining notes are on the crystal's structure and ground state.", "Its volume ends 5% smaller than in the measured structure from which it began. The calculation leaves out thermal and zero-point expansion."]}, "run_times": {"this_property": ["r²SCAN+rVV10 single point with electric field gradients (68 atoms, 60 k-points): 50 s on 16 vCPUs (Intel Xeon).", "r²SCAN+rVV10 single point (68 atoms, 60 k-points): 74 s on 16 vCPUs (Intel Xeon).", "Together these used 33 vCPU-minutes."]}}